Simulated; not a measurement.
{"fragment": "I", "formula": "I", "covered_by": "Si*, 18 in the cell, or 14.5 a nm²", "face": "tetragonal WSi₂(112)", "about": "Part of a network of reactions for the thermal atomic layer deposition of WSi2 on itself. The slab was cut from the crystal at rev-vdW-DF2's lattice (a = 3.226, c = 7.858 Å), and is 8.4 Å thick, with its lowest 57% of atoms held and Si outermost. In rev-vdW-DF2 it had the lowest surface energy of 19 endings of 9 low-index faces that aren't polar, each in its smallest cell, at chemical potentials midway between those of the film's equilibria with its two neighbouring solids. In rev-vdW-DF2's tests of this slab with Cl, CO and an adatom, a finer k-mesh than the energies' moved an energy of adsorption by up to 0.005 eV (0.3%), a wider cell (where the site was the same) by 0.04 eV (2.4%), and more held layers by 0.09 eV (5.5%), where the percentages are of those energies' mean size. Its outer atoms shift off their symmetric places, in patterns that lie within 0.02 eV a cell of one another. The film is taken to be this form of the crystal, though it may grow in another, or be amorphous.", "method": "Plane-wave PAW DFT in our DFT code. rev-vdW-DF2 made the structures and vibrations, from starts that learned potentials proposed, and r²SCAN+rVV10, optB88-vdW and RPBE are single points on those structures. optB88-vdW is close kin to rev-vdW-DF2, so their agreement shows little. RPBE has no dispersion, so it binds large fragments too weakly, to the slab and to each other. A star marks what is adsorbed. Energies are electronic, with no zero-point energy unless they say so. PET-MAD ran with D3 dispersion. The slab is W24Si60, with its lowest 48 atoms held, in a cell of 1.24 nm² by 27.5 Å, with a dipole correction. Its k-mesh is 2×2 shifted for structures and 3×3 for energies, which are extrapolated from a Gaussian smearing of 0.2 eV. Each energy had a search for lower electronic states. rev-vdW-DF2's also tested for a magnet, and the other methods have spin only where it found one. In a bond or a structure the slab's atoms are marked (s) and the layer's (l), and z is from the slab's highest atom under the layer alone. Atoms count as bonded within 1.22 times the sum of their covalent radii plus 0.1 Å, and hollows of different stacking aren't told apart. Wavenumbers are with the slab held still, so by the reduced mass the stretch of a bond to one of its atoms is too low, by up to about half where that atom is much the lighter. The layer is held still too, so the stretch of a heavy atom's bond to one of its light atoms can be several times too low. The layer serves as the surface. Its atoms stay near their places in the lowest arrangement found in which all touch the slab, and none of the slab's moves by over about 1.8 Å. Each energy is taken against that layer alone. Whatever the equation names is added to the whole layer. Whether such a layer would form, or last at a process's temperature, isn't tested here.", "the_layer_alone_in_rev-vdW-DF2": {"copies_by_their_bonds": {"Si to 1 Si": 7, "Si to 2 Si and 1 W": 6, "Si to 2 Si": 2, "Si to 1 Si and 1 W": 1, "Si to 3 Si and 1 W": 1, "Si to 3 Si": 1}, "contacts_of_bonding_length_between_copies": {"Si–Si": 27}, "it_rebuilds_the_face": "It moves atoms of the slab by up to about 1.4 Å."}, "known_errors": ["Against 9 binding energies of H, O and small molecules on Ru, Rh and Ir, derived from measurements, the mean absolute error was 0.33 eV (29% of the mean size) in rev-vdW-DF2, 0.49 (43%) in r²SCAN+rVV10, 0.33 (29%) in optB88-vdW and 0.29 (25%) in RPBE. In rev-vdW-DF2, all of them were too strong. RPBE's error is mostly that of NH₃ and two alkanes, which it binds too weakly or not at all. In rev-vdW-DF2, 7 differences between them of over 0.2 eV (0.61 on average) were 25% off, and 100% had the right sign. So rev-vdW-DF2 missed our pass mark (0.2 eV and 25%, with differences under 50% off and 85% right in sign). Trends between faces are barely tested. No measured case had a halogen, a precursor or a large ligand, or was on Mo or a compound.", "That check is of clean faces. Among spectators only two values were checked, water's binding among O on Ru and CO's barrier to burning among O on Rh (with 0.44 of a layer, against the measured 0.5), and the mean absolute error was 0.18 eV (20% of the mean size) in rev-vdW-DF2, 0.33 (37%) in r²SCAN+rVV10, 0.18 (21%) in optB88-vdW and 0.27 (30%) in RPBE. These are too few for a pass.", "A lower arrangement may exist. A fragment that is no step's reactant has seldom had such a start.", "Of 161 random states and tops on covered faces, a search twice as long from another seed found one lower by over 0.1 eV for 29 (18%), by 1.12 eV at most, and only a higher one for 25. It found one for 1 of the 2 that had none.", "In 14 random cases with no spin in the narrower cells, VASP's r²SCAN+rVV10 gave the saddles' heights over their two ends within 0.008 eV of this program's on average (1.0% of their mean size), and 0.04 eV at worst."], "search": "The learned potential PET-MAD relaxed 32 starts. Another learned potential relaxed the lowest again, with more starts. DFT relaxed 2 of the proposed structures.", "reaction": "I(g) → I*", "its_energy_eV": {"covered": {"rev-vdW-DF2": -2.78, "r²SCAN+rVV10": -2.9, "optB88-vdW": -2.8, "RPBE": -2.23, "range": "0.67 eV, 25% of their mean size (0.12 eV without RPBE)", "signs": "agree"}, "clean": {"rev-vdW-DF2": -2.75, "r²SCAN+rVV10": -2.84, "optB88-vdW": -2.76, "RPBE": -2.35}}, "rise_from_the_clean_face_eV": {"rev-vdW-DF2": -0.03, "r²SCAN+rVV10": -0.06, "optB88-vdW": -0.04, "RPBE": 0.12, "range": "0.18 eV, of values near zero (0.03 eV without RPBE)", "signs": "differ, but only by RPBE's"}, "in_rev-vdW-DF2": {"bonded": "I to 1 Si", "bonded_on_the_clean_face": "I to 1 Si", "bonds_to_the_slab_Å": {"I1–Si(l)": [2.53]}, "bader_charge_e": -0.45, "work_function_eV": {"the_layer_alone": 4.77, "with_it": 4.76}, "structure_Å": "I1 0.00 0.00 4.07; Si(l) 0.78 -0.98 1.87"}, "run_times": ["a search for a fragment's layers with the learned potential PET-MAD (113 atoms): 3,032 s on 16 vCPUs (AMD EPYC).", "anneals by molecular dynamics, and relaxations with a learned potential, and not DFT (102 atoms): 103 s on one shared H100.", "relaxations with a learned potential, and not DFT, 2 runs (102 to 103 atoms): 2 s each on one shared H100.", "rev-vdW-DF2 relaxation of a slab in our DFT code, 7 runs (102 to 103 atoms): 54 to 200 s each on 16 vCPUs (AMD EPYC, Intel Xeon).", "rev-vdW-DF2 single point on a slab in our DFT code, with a search for lower electronic states, 4 runs (102 to 103 atoms): 28 to 350 s each on 16 vCPUs (AMD EPYC, Intel Xeon).", "a search for a fragment's poses with the learned potential PET-MAD (103 atoms): 96 s on 16 vCPUs (AMD EPYC).", "r²SCAN+rVV10 single point on a slab in our DFT code, with a search for lower electronic states, 2 runs (102 to 103 atoms): 154 to 922 s each on 16 vCPUs (AMD EPYC, Intel Xeon).", "optB88-vdW single point on a slab in our DFT code, with a search for lower electronic states, 2 runs (102 to 103 atoms): 45 to 46 s each on 16 vCPUs (AMD EPYC).", "RPBE single point on a slab in our DFT code, with a search for lower electronic states, 2 runs (102 to 103 atoms): 51 to 54 s each on 16 vCPUs (AMD EPYC, Intel Xeon).", "rev-vdW-DF2 force constants of an adsorbate by finite differences in our DFT code (103 atoms): 81 s on 16 vCPUs (AMD EPYC)."]}